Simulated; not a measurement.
{"formula": "Fr2PbF8", "space_group": "C2/m", "property": "band gap", "method": {"name": "HSE06, without phonons or spin–orbit coupling, but for the values that name the coupling", "program": "dft", "known_error": "In our tests on ten halides of Tl or Pb, HSE06 without spin–orbit coupling missed the measured gap by 0.3 eV on average, either way."}, "notes": ["The change that spin–orbit coupling makes to the gap is from HSE06 made self-consistent with it.", "Coordinates of k are in the reciprocal axes of the conventional cell.", "The remaining notes are on the crystal's structure and ground state.", "Nearly all the compounds of Fr from which the hull is built are copies of like elements' compounds, so a missing competing phase is likelier than usual."], "structure": {"cell": {"a": 13.338, "b": 7.744, "c": 7.398, "beta": 120.94}, "sites": [["Fr", "4i", 0.2137, 0, 0.7753], ["Pb", "2a", 0, 0, 0], ["F", "4i", 0.0444, 0, 0.3138], ["F", "4i", 0.4909, 0, 0.8983], ["F", "8j", 0.1275, 0.1837, 0.0587]], "relaxed_in": "r²SCAN", "starting_structure": "a guess, made by putting other elements into another crystal's structure, with its cell estimated from like compounds, by learned potentials and a fit to DFT's volumes"}, "values": {"band_gap_eV": 5.05, "gap_type": "indirect, but nearly direct", "valence_top_at": "zone-boundary point k = (0.5, 0.5, 0)", "conduction_bottom_at": "zone-boundary point k = (1, 0, −0.5)", "least_direct_gap_eV": 5.07, "least_direct_gap_at": "zone-boundary point k = (0, 0, 0.5)", "band_gap_with_spin_orbit_eV": 4.78, "least_direct_gap_with_spin_orbit_eV": 4.81}, "ground_state": {"method": "r²SCAN", "program": "dft", "energy_above_hull_meV_per_atom": 61, "band_gap_eV": 3.07, "band_gap_with_spin_orbit_eV": 2.95, "magnetic_order": "none"}, "run_times": {"this_property": ["HSE06 single point with band energies (11 atoms, 16 k-points, bands at 3 k-points): 13 s on 16 vCPUs (Intel Xeon).", "HSE06+SOC single point with band energies (11 atoms, 16 k-points, bands at 3 k-points): 5.5 min on 32 vCPUs (Intel Xeon).", "Together these used 3.0 vCPU-hours."]}}